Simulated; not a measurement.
{"formula": "Mn8Ru", "space_group": "I4/mmm", "property": "orbital make-up of the electronic states", "method": {"name": "r²SCAN, with Löwdin's projections of the states", "program": "our DFT code", "known_error": "In our tests on 61 crystals, our DFT code and VASP agreed within 0.05 eV on a centre and 1 point on a share nine times in ten, but another choice of orbitals often changes a share by 10 to 60% of itself, and typically moves a centre by 0.1 eV, or by 0.3 for an early metal's d and 0.7 for a metal's p."}, "notes": ["Our DFT code projects the states on free atoms' orbitals, made orthogonal by Löwdin's method, and our own script averages over energy, so counts and shares are approximate.", "A shell's centre is the mean energy of the middle 80% of its filled states, over all its element's atoms, and its marks are the means around their 10% and 90% points. Its count includes its share of the bonds, so a formally empty shell has one too.", "Energies are from the Fermi level, and states are counted down to −12 eV. A shell may have gaps between its marks, so its centre is a mean and needn't be a level. Weight in a distant band can pull a mark far out, and the centre too.", "Densities of states are of both spins, and are converged to about 5%, except beside narrow peaks and in dips. Those at the Fermi level are averaged over about 0.1 eV, so beside a steep edge they take in its tail.", "The rest of the states lies in shells that aren't named, such as most elements' outer s, or in no orbital, as between the atoms. Most metals' empty p shells aren't projected on, so their neighbours' counts and shares take in part of that weight.", "The remaining notes are on the crystal's structure and ground state.", "r²SCAN can give a metal moments that are too large, or that the real one lacks, and can choose the wrong order.", "r²SCAN's large moments on Mn made several metals' volumes over 5% too large in our tests."], "values": {"filled_shells": {"Mn 3d": {"electrons_per_atom": 5.6, "centre_eV": -3.12, "lower_mark_eV": -4.6, "upper_mark_eV": -1.2}, "Ru 4d": {"electrons_per_atom": 7.6, "centre_eV": -2.59, "lower_mark_eV": -4.7, "upper_mark_eV": -1.0}}, "states_at_the_fermi_level_per_eV_per_atom": 0.52, "mean_states_per_eV_per_atom_in_ranges_from_the_fermi_level": {"−1.5 to 0 eV": 0.74, "−0.3 to 0 eV": 0.42, "0 to 0.3 eV": 0.48, "0 to 1.5 eV": 1.1}, "shares_at_the_fermi_level_percent": {"Mn 3d": 72, "Ru 4d": 8, "the rest": 20}, "states_at_the_fermi_level_per_eV_per_atom_of_its_element": {"Mn 3d": 0.42, "Ru 4d": 0.35}}, "structure": {"cell": {"a": 8.001, "c": 3.906}, "sites": [["Mn", "8h", 0.3348, 0.3348, 0], ["Mn", "8i", 0.33, 0, 0], ["Ru", "2a", 0, 0, 0]], "relaxed_in": "r²SCAN", "starting_structure": "a calculated one from the Alexandria database"}, "ground_state": {"method": "r²SCAN", "program": "our DFT code", "energy_above_hull_meV_per_atom": 7, "magnetic_order": "ferrimagnetic"}, "notes_on_the_results": {"notes": ["Within 1.5 eV of the Fermi level the density of states, per eV and atom and averaged over about 0.1 eV, is highest (1.54) at +0.85 eV. Within 1.5 eV of the Fermi level it is lowest (0.39) at −0.20 eV.", "The remaining notes are on the crystal's structure and ground state.", "Its opposed Mn moments are equal, as in an antiferromagnet, and it counts as ferrimagnetic only because no symmetry relates their sites."]}, "run_times": {"this_property": ["Our DFT code, r²SCAN single point with density of states (9 atoms, 10×10×10 k-mesh, 19×19×19 k-mesh for the density of states, spin-polarised): 1.7 min on 16 vCPUs (AMD EPYC)."]}}